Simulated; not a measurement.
{"formula": "K3Tb2YO6", "space_group": "C2/m", "property": "refractive index and optical absorption", "method": {"name": "r²SCAN by independent particles, moved to HSE06's gap, without excitons, local fields, phonons or spin–orbit coupling", "program": "our DFT code", "known_error": "We have no test with 4f electrons held in the core, and in our tests on 54 other crystals with direct gaps over 1.2 eV, it missed the refractive index measured below the gap by 3% on average."}, "notes": ["The 4f electrons of Tb are held in the core, so every transition from or to them is missing, and the real crystal can absorb light below these onsets.", "Coordinates of k are in the reciprocal axes of the conventional cell.", "The remaining notes are on the crystal's structure and ground state.", "Tb is calculated as trivalent, with its 4f electrons held in the core, so their moment and levels are left out. Its PAW file is pslibrary's, regenerated with an added f projector that was set by agreement with VASP.", "Tb's filled 4f level can really lie above the anions' bands, and narrow the gap greatly.", "The gap in r²SCAN is usually too narrow, unless a real 4f level lies inside it."], "values": {"refractive_index_at_long_wavelengths": 1.81, "electronic_permittivity": 3.26, "refractive_index_at_589_nm": 1.83, "refractive_index_at_589_nm_by_polarisation": {"perpendicular to the ab plane": 1.78, "along a": 1.86, "along b": 1.86}, "birefringence_at_long_wavelengths": 0.073, "birefringence_at_589_nm": 0.078, "abbe_number": 42, "onset_of_direct_absorption_at_1_per_μm_eV": 5.72, "onset_above_band_gap_eV": 0.2, "onset_of_direct_absorption_at_10_per_μm_eV": 5.86, "direct_absorption_at_589_nm_per_μm": 0, "efficiency_of_an_ideal_solar_cell_0.5_μm_thick_by_direct_absorption_percent": 0.0}, "structure": {"cell": {"a": 6.011, "b": 10.411, "c": 6.515, "beta": 107.91}, "sites": [["K", "2a", 0, 0, 0], ["K", "4g", 0, 0.3334, 0], ["Tb", "4h", 0, 0.1667, 0.5], ["Y", "2d", 0, 0.5, 0.5], ["O", "4i", 0.2304, 0, 0.6869], ["O", "8j", 0.2283, 0.334, 0.6869]], "relaxed_in": "r²SCAN", "starting_structure": "a calculated one from the Alexandria database"}, "ground_state": {"method": "r²SCAN", "program": "our DFT code", "energy_above_hull_meV_per_atom": 0, "magnetic_order_without_4f_moments": "none"}, "notes_on_the_results": {"notes": ["Every transition is moved up by 1.05 eV, which makes the least direct gap 5.62 eV, as in HSE06. The band gap in HSE06 is 5.52 eV, and without phonons nothing is absorbed between the two.", "The transition across r²SCAN's least direct gap, at the zone-boundary point k = (0.5, 0.5, −0.5), is forbidden or nearly so: its Kane energy 2|p|²/m is under 0.01 eV. The first transition at that point whose mean Kane energy is 1 eV or more lies 0.13 eV higher.", "The polarisations' onsets lie close together: their spread, from where one reaches 1 per μm to where all do, is 0.02 eV.", "Up to 13 eV, the mean ε₂, smoothed by 0.1 eV, has 5 peaks, of which the lowest in energy and the most prominent are 3.0 at 7.0 eV, 2.9 at 8.3 eV, 4.1 at 10.0 eV and 4.2 at 11.6 eV.", "The onsets share the error of HSE06's gap. In our tests on crystals other than halides to which it gave 4 to 6 eV, HSE06 missed 14 measured band gaps by 0.4 eV on average, nearly always too narrow, and 28 edges of absorption by as much, either way."]}, "run_times": {"this_property": ["Our DFT code, HSE06 single point with band energies (12 atoms, 3×3×3 k-mesh, bands at 7 k-points): 96 s on 16 vCPUs (Intel Xeon).", "Our DFT code, r²SCAN single point with independent-particle optics (12 atoms, 100 k-points, 104 bands, k·p interpolation between the k-points): 90 s on 4 vCPUs (Intel Xeon).", "Our DFT code, r²SCAN single point with independent-particle optics (12 atoms, 100 k-points, 1 k-point for the optics, 40 empty bands): 27 s on 4 vCPUs (Intel Xeon).", "Together these used 33 vCPU-minutes."]}}